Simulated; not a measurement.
{"formula": "Mg4Pt5Sn6", "space_group": "R3m", "property": "orbital make-up of the electronic states", "method": {"name": "r²SCAN, with Löwdin's projections of the states", "program": "our DFT code", "known_error": "In our tests on 61 crystals, our DFT code and VASP agreed within 0.05 eV on a centre and 1 point on a share nine times in ten, but another choice of orbitals often changes a share by 10 to 60% of itself, and typically moves a centre by 0.1 eV, or by 0.3 for an early metal's d and 0.7 for a metal's p."}, "notes": ["Our DFT code projects the states on free atoms' orbitals, made orthogonal by Löwdin's method, and our own script averages over energy, so counts and shares are approximate.", "A shell's centre is the mean energy of the middle 80% of its filled states, over all its element's atoms, and its marks are the means around their 10% and 90% points. Its count includes its share of the bonds, so a formally empty shell has one too.", "Energies are from the Fermi level, and states are counted down to −12 eV, or −17 for Sn 5s and Sn 5p. A shell may have gaps between its marks, so its centre is a mean and needn't be a level. Weight in a distant band can pull a mark far out, and the centre too.", "Densities of states are of both spins, and are converged to about 5%, except beside narrow peaks and in dips. Those at the Fermi level are averaged over about 0.1 eV, so beside a steep edge they take in its tail.", "The rest of the states lies in shells that aren't named, such as most elements' outer s, or in no orbital, as between the atoms. Most metals' empty p shells aren't projected on, so their neighbours' counts and shares take in part of that weight.", "These states are calculated without spin–orbit coupling, which would split Pt 5d and Sn 5p."], "values": {"filled_shells": {"Pt 5d": {"electrons_per_atom": 9.2, "centre_eV": -3.65, "lower_mark_eV": -5.0, "upper_mark_eV": -2.2}, "Sn 5s": {"electrons_per_atom": 1.6, "centre_eV": -7.58, "lower_mark_eV": -9.7, "upper_mark_eV": -2.0}, "Sn 5p": {"electrons_per_atom": 2.9, "centre_eV": -3.32, "lower_mark_eV": -6.3, "upper_mark_eV": -0.5}}, "states_at_the_fermi_level_per_eV_per_atom": 0.38, "mean_states_per_eV_per_atom_in_ranges_from_the_fermi_level": {"−1.5 to 0 eV": 0.42, "−0.3 to 0 eV": 0.4, "0 to 0.3 eV": 0.38, "0 to 1.5 eV": 0.31}, "shares_at_the_fermi_level_percent": {"Sn 5p": 57, "Pt 5d": 19, "Sn 5s": 7, "the rest": 18}, "states_at_the_fermi_level_per_eV_per_atom_of_its_element": {"Pt 5d": 0.21, "Sn 5s": 0.062, "Sn 5p": 0.54}}, "structure": {"cell": {"a": 4.471, "c": 54.915}, "sites": [["Mg", "3a", 0, 0, 0], ["Mg", "3a", 0, 0, 0.1974], ["Mg", "3a", 0, 0, 0.3984], ["Mg", "3a", 0, 0, 0.7978], ["Pt", "3a", 0, 0, 0.049], ["Pt", "3a", 0, 0, 0.2491], ["Pt", "3a", 0, 0, 0.448], ["Pt", "3a", 0, 0, 0.6491], ["Pt", "3a", 0, 0, 0.8473], ["Sn", "3a", 0, 0, 0.0986], ["Sn", "3a", 0, 0, 0.3015], ["Sn", "3a", 0, 0, 0.4976], ["Sn", "3a", 0, 0, 0.599], ["Sn", "3a", 0, 0, 0.699], ["Sn", "3a", 0, 0, 0.8963]], "relaxed_in": "r²SCAN", "starting_structure": "a calculated one from the Materials Project"}, "ground_state": {"method": "r²SCAN", "program": "our DFT code", "energy_above_hull_meV_per_atom": 0, "magnetic_order": "none"}, "notes_on_the_results": {"notes": ["Within 1.5 eV of the Fermi level the density of states, per eV and atom and averaged over about 0.1 eV, is highest (0.48) at −1.05 eV. Within 1.5 eV of the Fermi level it is lowest (0.24) at the upper end of that range."]}, "run_times": {"this_property": ["Our DFT code, r²SCAN single point with density of states (15 atoms, 9×9×9 k-mesh, 17×17×17 k-mesh for the density of states): 3.5 min on 16 vCPUs (AMD EPYC)."]}}